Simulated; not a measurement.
{"formula": "Cu2Ga2TeS3", "space_group": "C2", "property": "point defect", "of": {"defect": "S vacancy", "site": ["S", "4c", 0.25, 0.2769, 0.746]}, "method": {"name": "HSE06 supercell at one k-point, with the atoms held where r²SCAN left them after a search in PBEsol, and corrected for its size", "program": "VASP 6.6.1, with our DFT code for the band gap and the permittivities, and pydefect 0.10.1 for the correction", "known_error": "Seven anion vacancies' levels were 0.5 eV from measured ones on average."}, "notes": ["Only the nearest neighbours are listed, so longer bonds may be left out.", "The remaining notes are on the crystal's structure and ground state.", "r²SCAN puts Cu's and Ag's filled d levels too high, so such a compound's gap is typically 0.6 to 1.1 eV too narrow, and can close."], "caution": "Some of these results are doubtful; see the notes after them.", "structure": {"cell": {"a": 12.141, "b": 5.484, "c": 5.513, "beta": 116.31}, "sites": [["Cu", "4c", 0.1382, 0, 0.8629], ["Ga", "4c", 0.1301, 0.5417, 0.3961], ["Te", "2a", 0, 0.2593, 0], ["S", "2b", 0, 0.78, 0.5], ["S", "4c", 0.25, 0.2769, 0.746]], "relaxed_in": "r²SCAN", "starting_structure": "a calculated one from the Open Quantum Materials Database"}, "values": {"host_band_gap_eV": 1.77, "stable_charges": [0, -2], "further_charges_may_be_stable": true, "transition_levels": [{"charges": "0/-2", "above_valence_band_eV": 1.4, "below_conduction_band_eV": 0.37}]}, "ground_state": {"method": "r²SCAN", "program": "our DFT code", "energy_above_hull_meV_per_atom": 42, "magnetic_order": "none"}, "notes_on_the_results": {"notes": ["Charges from +2 to −2 were calculated, in a supercell of 48 atoms whose images lie 10.3 Å apart. There, at one mean-value k-point, away from Γ, VASP relaxed 14 defect structures with PBEsol, and then, with r²SCAN, the best at each charge that the defect held. A relaxation stops, often at its first step in the second functional, once it is predicted to gain under 4 meV more in the first or 8 meV in the second, and that gain is counted. One that runs out of steps may have up to 50 meV left. The size correction (after Kumagai and Oba) uses a static permittivity of 10.7 to 11.6 by axis. Of two sites it is on the one that is lowest at a charge of +2, by 0.00 eV in PBEsol. Its other charges were started only there, and on another site its levels may differ.", "VASP then ran HSE06 on three of the defect's structures and on the perfect cell, with the atoms held. Those are the states that were stable in r²SCAN or might become so, and the hybrid hasn't tested any other charge. The valence-band top is the perfect cell's highest level, moved by r²SCAN's step from its k-point to the true top, and the gap of 1.8 eV is HSE06's by our DFT code. These values leave out spin–orbit coupling, which narrows the ground state's gap by 0.02 eV.", "As the Fermi level rises through the gap, the defect's charge seems to go from 0 to −2. (0/−2) lies 1.40 eV above the valence-band top and 0.37 eV below the conduction-band bottom. It takes more than one electron at once (negative U), and there the charge −1 lies 0.11 eV higher. No positive state was found to be stable in the gap.", "Counting from the valence-band top, the study from r²SCAN's energies, in the same gap, has (0/−1) at 1.36 eV; (−1/−2) at 1.42 eV.", "At a charge of 0, its 2 nearest Cu (at first 2.32 Å away) move about 0.65 Å outwards, and its 2 nearest Ga (at first 2.33 Å away) move about 0.4 Å inwards. At a charge of −2, one Cu atom nearby moves 1.6 Å towards the site, and then has 2 Ga at 2.40 Å, 1 Cu at 2.46 Å and 1 Te at 2.72 Å, while one other Cu atom moves 1.2 Å.", "The study in r²SCAN has these doubts, which the hybrid hasn't tested. A separate search, for the crystal's doping limits, found this defect lower, with a formation energy at the valence-band top of 1.05 eV at a charge of +2, 2.52 eV at −1 and 3.74 eV at −2, though perhaps on another site. So a stable charge or a level may be missing or wrong here."]}, "run_times": {"this_property": ["Our DFT code, r²SCAN single point (8 atoms, 60 k-points): 8 s on 4 vCPUs (AMD EPYC).", "Our DFT code, HSE06 single point with band energies (8 atoms, 5×5×5 k-mesh, bands at 3 k-points): 2.5 min on 16 vCPUs (AMD EPYC).", "Our DFT code, r²SCAN single point with band energies (8 atoms, 128 k-points, bands at 4 k-points): 13 s on 4 vCPUs (AMD EPYC).", "Our DFT code, r²SCAN DFPT Γ-point phonons, permittivity and Born charges with their ground state (8 atoms, 128 k-points, 432-point k-mesh for the density and further k-points of its own for the field's response): 2.4 min on 16 vCPUs (AMD EPYC).", "pydefect, finite-size charge corrections, 14 runs: 2 to 3 s each on 4 vCPUs (AMD EPYC), summing to 34 s.", "Its runs, timed or not, include those on the perfect crystal, and the semilocal search for the defect's structures."]}}